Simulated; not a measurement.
{"formula": "Ta2Nb4Mo", "space_group": "P-1", "property": "electric field gradients and quadrupole couplings", "method": {"name": "r²SCAN", "program": "dft", "known_error": "In our tests on 74 crystals, 83 quadrupole couplings of various elements lay typically 10% from the measured ones, and within 25% four times in five, though small ones can be far off."}, "notes": ["The gradients are for atoms at rest. Vzz is the tensor's principal value of largest size. A coupling is the size of eQVzz/h, for the isotope's tabulated quadrupole moment Q (Stone, IAEA, INDC(NDS)-0833, 2021). A site's number counts its element's sites in the structure's order.", "Spin–orbit coupling is left out, which can move the gradients at and beside Ta. In our tests it moved some heavy elements' by next to nothing, and Bi's in Bi₂Se₃ by over half."], "caution": "Some of these results are doubtful; see the notes after them.", "structure": {"cell": {"a": 2.881, "b": 7.062, "c": 7.076, "alpha": 117.52, "beta": 98.13, "gamma": 97.09}, "sites": [["Ta", "2i", 0.281, 0.7168, 0.1379], ["Nb", "2i", 0.1283, 0.8608, 0.5756], ["Nb", "2i", 0.4378, 0.5749, 0.7151], ["Mo", "1a", 0, 0, 0]], "relaxed_in": "r²SCAN", "starting_structure": "a calculated one from the Alexandria database"}, "values": {"sites": {"Ta": {"Vzz_1e21_V_per_m2": -3.44, "asymmetry": 0.79, "isotope": "181Ta", "quadrupole_coupling_size_MHz": 263, "highest_NQR_line_MHz": 52.7}, "Nb1": {"Vzz_1e21_V_per_m2": 2.68, "asymmetry": 0.98, "isotope": "93Nb", "quadrupole_coupling_size_MHz": 20.8, "highest_NQR_line_MHz": 3.18}, "Nb2": {"Vzz_1e21_V_per_m2": -1.53, "asymmetry": 0.11, "Vzz_axis": "at 75° to its shortest bond (to Ta)", "isotope": "93Nb", "quadrupole_coupling_size_MHz": 11.8, "highest_NQR_line_MHz": 1.97}, "Mo": {"Vzz_1e21_V_per_m2": 1.68, "asymmetry": 0.92, "isotope": "95Mo", "quadrupole_coupling_size_MHz": 0.894, "highest_NQR_line_MHz": 0.24}}}, "ground_state": {"method": "r²SCAN", "program": "dft", "energy_above_hull_meV_per_atom": 37, "magnetic_order": "none"}, "notes_on_the_results": {"notes": ["At Nb2, a coarser mesh of k-points changes the gradient by 6%.", "By Löwdin's projections, Nb1's d orbitals hold 4.37 electrons, and dxy + dx²−y² − (dxz + dyz)/2 − dz² is −0.06, with z along the axis of Vzz; Nb2's d orbitals hold 4.37 electrons, and dxy + dx²−y² − (dxz + dyz)/2 − dz² is +0.07, with z along the axis of Vzz. These counts move charge from anions to cations, so they compare only between sites with like neighbours, and to about 0.03 electron. A positive imbalance makes Vzz more positive, but uneven p orbitals, which aren't counted, often outweigh it.", "At Ta and Mo, a coarser mesh of k-points may change the gradient by up to a quarter, or by 0.04 × 10²¹ V/m² where it is small.", "Where the asymmetry is near 1, Vzz's sign and axis say little."]}, "run_times": {"this_property": ["r²SCAN single point with electric field gradients, 2 runs (7 atoms): 27 s (1,728 k-points) and 57 s (3,696 k-points) on 16 vCPUs (AMD EPYC).", "r²SCAN single point (7 atoms, 833 k-points): 19 s on 16 vCPUs (AMD EPYC).", "Together these used 27 vCPU-minutes."]}}